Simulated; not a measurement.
{"formula": "Ti2I3Cl", "space_group": "Pmn2_1", "property": "effective masses", "method": {"name": "r²SCAN+U+rVV10 without spin–orbit coupling or phonons, as the bare bands' conductivity masses, averaged over each edge's carriers at 300 K", "program": "The DFT code and BoltzTraP2 26.3.1"}, "notes": ["The layers lie in the ab plane.", "A carrier's mass is the harmonic mean over directions.", "The distance to the next band is the least at one k-point, among the states within 0.1 eV of the edge.", "The masses are averaged over magnetic domains.", "Spin–orbit coupling on its heavy atoms can change the masses markedly.", "The moments are held in their order, which a real crystal may have lost at 300 K. Another order, even of nearly the same energy, can halve or double a heavy mass.", "Values are capped at 50 mₑ. A heavier mass is only rough, and the interpolation's noise can make it far too light.", "These masses can depend strongly on the U, and with the same U two codes differed by a quarter in one of our tests. Real carriers in such a crystal may hop as small polarons, which are left out.", "The remaining notes are on the crystal's structure and ground state.", "In our tests on five chlorides and bromides, the gap in r²SCAN with a U was up to 1.5 eV too narrow.", "r²SCAN+U+rVV10 can choose the wrong magnetic order, or give one to a crystal that really has none."], "caution": "Some of these results are doubtful; see the notes after them.", "values": {"electron_mass_mₑ": 6.5, "electron_masses_by_direction_mₑ": {"along a": 4.5, "along b": 5.9, "along c": 15}, "electron_mass_within_layers_mₑ": 5.1, "electron_density_of_states_mass_mₑ": 5.5, "effective_density_of_conduction_states_at_300_K_per_cm3": 3.2e+20, "distance_to_the_next_conduction_band_of_its_spin_eV": 0.0, "hole_mass_mₑ": 9.6, "hole_masses_by_direction_mₑ": {"along a": 5.4, "along b": 8.9, "along c": "over 50"}, "hole_mass_within_layers_mₑ": 6.7, "hole_density_of_states_mass_mₑ": 9.1, "effective_density_of_valence_states_at_300_K_per_cm3": 6.9e+20, "distance_to_the_next_valence_band_of_its_spin_eV": 0.0}, "structure": {"cell": {"a": 4.082, "b": 7.043, "c": 13.564}, "sites": [["Ti", "2a", 0, -0.079, 0], ["Ti", "2a", 0, 0.5972, 0.4979], ["I", "2a", 0, 0.2535, 0.3755], ["I", "2a", 0, 0.5803, 0.1233], ["I", "2a", 0, 0.9233, 0.6294], ["Cl", "2a", 0, 0.2433, 0.9081]], "relaxed_in": "r²SCAN+U+rVV10 (U = 1.4 eV on Ti)", "starting_structure": "a calculated one from the Open Quantum Materials Database"}, "ground_state": {"method": "r²SCAN+U+rVV10", "program": "dft", "energy_above_hull_meV_per_atom": 27, "magnetic_order": "antiferromagnetic"}, "notes_on_the_results": {"notes": ["Holes: 5.36 mₑ along a, 8.89 along b and 83 along c, with a harmonic mean of 9.64. Within the layers the mass runs from 5.36 mₑ along a to 8.89 along b, with a harmonic mean of 6.68. Their density-of-states mass, with all bands and valleys, is 9.10 mₑ. At the edge's own wavevector, the next band of its spin lies 0.03 eV lower. Among the states within 0.1 eV of the edge, that vertical distance falls to zero.", "The magnetic cell is twice as large as the crystal's primitive cell. That folds the bands, so the next band can be the same one, brought from another wavevector.", "A check of the slopes at some points suggests that the interpolation makes the holes about 9% too heavy.", "The remaining notes are on the crystal's structure and ground state.", "The crystal's relaxation moved far from the starting structure.", "In its magnetic order, a distortion shifts atoms by up to 0.02 Å, which is averaged out in the structure that is given."], "on_the_method": {"known_error": "We have no test on magnets or on bands as narrow as its electrons' and holes', whose masses depend strongly on the functional and the U, and whose real carriers often hop as small polarons."}}, "run_times": {"this_property": ["r²SCAN+U+rVV10 single point with band energies, 5 runs (24 atoms, 48 k-points, spin-polarised): from 66 s (bands at 7 k-points) to 18 min (bands at 320 k-points) on 16 vCPUs (Intel Xeon), summing to 46 min.", "BoltzTraP2, band interpolation and Boltzmann transport (24 atoms, 24 bands, 205 irreducible k-points): 5 s on 4 vCPUs (AMD EPYC).", "Together these used 12 vCPU-hours."]}}